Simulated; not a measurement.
{"formula": "Ba2PtAuN", "space_group": "P4/mmm", "property": "orbital make-up of the electronic states", "method": {"name": "r²SCAN+rVV10, with Löwdin's projections of the states", "program": "our DFT code", "known_error": "In our tests on 61 crystals, our DFT code and VASP agreed within 0.05 eV on a centre and 1 point on a share nine times in ten, but another choice of orbitals often changes a share by 10 to 60% of itself, and typically moves a centre by 0.1 eV, or by 0.3 for an early metal's d and 0.7 for a metal's p."}, "notes": ["Our DFT code projects the states on free atoms' orbitals, made orthogonal by Löwdin's method, and our own script averages over energy, so counts and shares are approximate.", "A shell's centre is the mean energy of the middle 80% of its filled states, over all its element's atoms, and its marks are the means around their 10% and 90% points. Its count includes its share of the bonds, so a formally empty shell has one too.", "What a shell has below the lowest energy that is counted, as in the 2s bands of N, O and F, is left out, so its count can be short.", "Energies are from the Fermi level, and states are counted down to −12 eV, or −17 for Ba 5p. A shell may have gaps between its marks, so its centre is a mean and needn't be a level. Weight in a distant band can pull a mark far out, and the centre too.", "Densities of states are of both spins, and are converged to about 5%, except beside narrow peaks and in dips. Those at the Fermi level are averaged over about 0.1 eV, so beside a steep edge they take in its tail.", "The rest of the states lies in shells that aren't named, such as most elements' outer s, or in no orbital, as between the atoms. Most metals' empty p shells aren't projected on, so their neighbours' counts and shares take in part of that weight.", "The empty d shell of Ba is projected on for the shares, and not for the counts.", "The d shell of Ba is wide enough to take in part of the neighbours' states, so its weight at the Fermi level can be too high.", "These states are calculated without spin–orbit coupling, which would split Au 5d, Ba 5p and Pt 5d."], "values": {"filled_shells": {"Ba 5p": {"electrons_per_atom": 5.9, "centre_eV": -14.01, "lower_mark_eV": -14.5, "upper_mark_eV": -13.3}, "Pt 5d": {"electrons_per_atom": 8.6, "centre_eV": -4.07, "lower_mark_eV": -6.3, "upper_mark_eV": -2.4}, "Au 5d": {"electrons_per_atom": 9.9, "centre_eV": -4.7, "lower_mark_eV": -4.9, "upper_mark_eV": -4.3}, "N 2p": {"electrons_per_atom": 4.3, "centre_eV": -4.57, "lower_mark_eV": -7.7, "upper_mark_eV": -1.3}}, "states_at_the_fermi_level_per_eV_per_atom": 0.39, "mean_states_per_eV_per_atom_in_ranges_from_the_fermi_level": {"−1.5 to 0 eV": 0.28, "−0.3 to 0 eV": 0.34, "0 to 0.3 eV": 0.5, "0 to 1.5 eV": 0.63}, "shares_at_the_fermi_level_percent": {"Ba 5d": 46, "Pt 5d": 15, "N 2p": 13, "Au 5d": 1, "the rest": 25}, "states_at_the_fermi_level_per_eV_per_atom_of_its_element": {"Ba 5d": 0.45, "Pt 5d": 0.29, "Au 5d": 0.027, "N 2p": 0.25}}, "structure": {"cell": {"a": 5.709, "c": 3.825}, "sites": [["Ba", "2e", 0, 0.5, 0.5], ["Pt", "1a", 0, 0, 0], ["Au", "1c", 0.5, 0.5, 0], ["N", "1b", 0, 0, 0.5]], "relaxed_in": "r²SCAN+rVV10", "starting_structure": "a calculated one from the Alexandria database"}, "ground_state": {"method": "r²SCAN+rVV10", "program": "our DFT code", "energy_above_hull_meV_per_atom": 19, "magnetic_order": "none"}, "notes_on_the_results": {"notes": ["Within 1.5 eV of the Fermi level the density of states, per eV and atom and averaged over about 0.1 eV, is highest (0.96) at +0.65 eV. It stays above half of that from +0.12 to +1.08 eV. Within 1.5 eV of the Fermi level it is lowest (0.17) at the lower end of that range."]}, "run_times": {"this_property": ["Our DFT code, r²SCAN+rVV10 single point with density of states, 2 runs (5 atoms, 324 k-points, 2,448-point k-mesh for the density of states): 27 to 29 s each on 4 vCPUs (AMD EPYC).", "Of these, the runs added for the analysis of the shells (methods run: r²SCAN+rVV10) used 1.8 vCPU-minutes.", "Of these, the runs added for the analysis of the Fermi level (methods run: r²SCAN+rVV10) used 1.9 vCPU-minutes.", "A calculation may also rest on runs that weren't added for it."]}}